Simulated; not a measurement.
{"formula": "NaPuVF6", "space_group": "P-31c", "property": "magnetic ground state among collinear orders", "method": {"name": "r²SCAN+U (U = 1 eV on V)", "program": "dft", "known_error": "On oxides and halides with a U in our tests, it told rightly whether a magnet has a net moment or is an antiferromagnet in 158 of 184, missed measured ordered moments by 0.3 μB on average, and gave an order to 10 of 11 that really have none."}, "notes": ["The moments are spins alone, and a site's is that within a sphere whose radius is about 0.4 of its atom's shortest bond.", "The values with spin–orbit coupling rest on a further run, with no atom moved and the spins started along c. All the others leave it out.", "A partly filled 5f shell has several states in r²SCAN, and a calculation can end in one that is up to 0.1 eV per atom above the lowest, with another gap and another ranking of the magnetic orders.", "The moments on plutonium are the spins alone, without the orbital moment, which opposes the spin and is usually as large or larger. The real moments on plutonium, and their order, may be quite different, or they may vanish. With five 5f electrons plutonium's real moment is about 1 μB at most, and with six it is zero, so a larger spin here doesn't mean a larger real moment.", "r²SCAN puts the filled 5f levels of plutonium too high and the empty ones too low, so the real gap may be much wider than r²SCAN's, as it was by 1.5 to 2 eV in our tests of three dioxides."], "caution": "Some of these results are doubtful; see the notes after them.", "structure": {"cell": {"a": 5.489, "c": 10.192}, "sites": [["Na", "2c", "1/3", "2/3", 0.25], ["Pu", "2b", 0, 0, 0], ["V", "2d", "2/3", "1/3", 0.25], ["F", "12i", 0.0244, 0.3514, 0.6342]], "relaxed_in": "r²SCAN+U (U = 1 eV on V)", "starting_structure": "a calculated one from the Alexandria database"}, "values": {"magnetic_order": "ferromagnetic", "kind_of_order_is_decided_in_this_method": false, "net_moment_μB_per_formula_unit": 8.0, "magnetisation_T": 0.7, "site_moments_μB": {"Pu": 4.43, "V": 2.26}, "with_spin_orbit": {"sizes_of_spin_moments_μB": {"Pu": 4.28, "V": 2.26}, "net_spin_moment_μB_per_formula_unit": 7.86}, "without_it_on_the_same_k_points": {"sizes_of_spin_moments_μB": {"Pu": 4.43, "V": 2.26}, "net_spin_moment_μB_per_formula_unit": 8.0}, "list_of_orders": [{"order": "spins opposed in 1/3 of the Pu–V pairs at 4.08 Å and 2/3 of the Pu–Pu pairs at 5.41 Å", "energy_meV_per_magnetic_atom": -0.5}, {"order": "parallel spins", "energy_meV_per_magnetic_atom": 0}, {"order": "spins opposed in half of the Pu–V pairs at 4.08 Å and 2/3 of the Pu–Pu pairs at 5.41 Å", "energy_meV_per_magnetic_atom": 1.6}, {"order": "Pu opposed to V (spins opposed in all of the Pu–V pairs at 4.08 Å and none of the Pu–Pu pairs at 5.41 Å)", "energy_meV_per_magnetic_atom": 12.8}]}, "ground_state": {"method": "r²SCAN+U", "program": "dft", "energy_above_hull_meV_per_atom": 70}, "notes_on_the_results": {"notes": ["Opposed spins lay about as low or lower in the rougher runs, and that order may not have been relaxed in the structure by which parallel spins then gained, so the kind of order isn't decided.", "By their coarse meshes of k-points, the list's energies can be several meV off.", "This is the lowest state found from nine collinear starts. The list's distances and energies, per Pu or V atom, are from rougher runs with fewer k-points, on the structure to which parallel spins first relaxed. With the two compared states relaxed and with the full k-points, the best other state lies 4.3 meV per Pu or V atom higher. The list leaves out further states, from +1.9 up.", "Parallel spins gain 13.3 meV per Pu or V atom by a distortion that changes the crystal's symmetry, to which an opposed order led, and the comparison allows for that. Much of that gain may come from another filling of the f orbitals, and not from the atoms' moves.", "A distortion to a lower symmetry strains the crystal by up to 1.0% and shifts atoms by up to 0.03 Å, which is averaged out in the structure that is given. Before that averaging, Pu has 6 F (4 at 2.30 and 2 at 2.34 Å)."]}}